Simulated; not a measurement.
{"formula": "Ba2SiO4", "space_group": "Pnma", "property": "the gap in a hybrid made for molecules, with unscreened exchange at long range", "method": {"name": "a long-range corrected hybrid, starting from the crystal as relaxed in r²SCAN", "program": "dft", "settings": {"hybrid": "LC-wPBE"}, "run_in": "LC-ωPBE", "as_run": ["The DFT code calculated the crystal as relaxed in r²SCAN, with no atom moved, in LC-ωPBE, which has no exact exchange at short range and 100% at long range, on PBE."], "in_general": "CAM-B3LYP (Yanai et al., 2004) and LC-ωPBE (Vydrov and Scuseria, 2006) lack a crystal's screening. Spin–orbit coupling and zero-point motion are left out. Allowing for those, in our tests CAM-B3LYP's gaps were 1 to 3 eV too wide in semiconductors and main-group oxides, and LC-ωPBE's 4 to 5, reaching 5 and 7 with partly filled d shells. CAM-B3LYP was within about 1 eV in alkali halides and alkaline-earth fluorides. The DFT code gives the levels and the moments. Our own scripts find the band edges, taking levels between the k-mesh's points from a like hybrid of shorter range."}, "notes": ["The DFT code calculated the crystal as relaxed in r²SCAN, with no atom moved, in LC-ωPBE, which has no exact exchange at short range and 100% at long range, on PBE."], "structure": {"cell": {"a": 7.521, "b": 5.802, "c": 10.257}, "sites": [["Ba", "4c", 0.0086, 0.25, 0.1943], ["Ba", "4c", 0.3389, 0.25, 0.9155], ["Si", "4c", 0.272, 0.25, 0.5794], ["O", "4c", 0.194, 0.25, 0.4291], ["O", "4c", 0.4886, 0.25, 0.584], ["O", "8d", 0.1929, 0.0189, 0.6499]], "relaxed_in": "r²SCAN", "starting_structure": "a calculated one from the Materials Project"}, "values": {"band_gap_by_LC-ωPBE_in_eV": 11.98}, "notes_on_the_results": {"notes": ["Band gap (LC-ωPBE): 11.98 eV, direct, at Γ. r²SCAN's own gap is 5.40 eV, and direct."]}, "run_times": {"this_calculation": ["LC-ωPBE single point (28 atoms, 18 k-points): 73 s on 16 vCPUs (AMD EPYC).", "The DFT code, double-range-separated hybrid single point with band energies (28 atoms, 18 k-points, bands at 7 k-points): 2.4 min on 16 vCPUs (AMD EPYC).", "Together these used 57 vCPU-minutes."]}}